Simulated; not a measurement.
{"property": "binding of a point defect to a dislocation", "host": "AlP", "host_structure": "zinc-blende", "dislocation": "30° Shockley partial", "burgers_vector": "1/6⟨112⟩, 2.24 Å long", "line": "⟨110⟩", "glide_plane": "{111}", "core": "P core", "form": "glide set, with its core atoms paired along the line", "defect": "In in place of P", "series": ["Substitutes for P, and its vacancy, at the 30° Shockley partial (P core) in AlP, by defect", "In in place of P at the dislocations of AlP, by dislocation"], "definition": "The defect's energy in the perfect crystal less that at its best place found at the core, each over the same cell without it, so that a positive value means attraction. The defect is defined by the atoms added and removed, and may take any shape. The main value has the Fermi level at the middle of each method's own gap, and on each side the charge that HSE06 makes stable there, among those found. The cores' own bands keep their filling.", "cell": "A periodic cell of 576 atoms, 15.5 Å long along the line, has two straight dislocations of opposite sign, joined by a ribbon of intrinsic stacking fault. Each lies 19 Å from the nearest other, and the cell was strained to cancel its mean stress, except along the line. The two cores are chemically unlike, and can carry opposite charges, which shifts each one's electrostatic potential. One dislocation takes the defect.", "method": "Plane-wave PAW DFT in our DFT code, at 0 K, with no vibrations or spin–orbit coupling. Every run has a cutoff of 330 eV (the middle of its fade, and below the program's default for many elements) and Gaussian smearing of 0.01 eV. r²SCAN relaxed the structures, at its own lattice. The values in HSE06 and a dielectric-dependent r²SCAN hybrid (13.6% exact exchange, which is 1/ε∞ in r²SCAN) are single points on those. Each supercell's energy follows our DFT code's search for lower electronic states, magnetic ones included. The reference is a perfect supercell of 576 atoms with the same length along the line. Forces are under 0.02 eV/Å, at the k-point (¼, ¼, ¼). Charged cells have Kumagai and Oba's correction, with r²SCAN's static permittivity (a mean of 9.5), and the two cells are aligned by the potential at the atoms farthest from the cores. A charge counts only where our own test finds its carriers bound to the defect, and not spread through the cell or along a core. A carrier that only a hybrid's own relaxation would trap is missed.", "search": "At the core the learned potential PET-MAD made 62 relaxations, from unlike sites and from random leaps. At each charge of the main search another learned potential relaxed 42 starts. DFT relaxed 27 structures: the lowest of those and some sites picked for their strain or bonding, and at other charges its own lowest and some with a bond opened. The perfect crystal was searched likewise, with 14 in DFT.", "known_errors": "This kind of calculation missed its small check against measurements. In Si, r²SCAN binds neutral O 44% and neutral B 90% more strongly than measured, and neutral Au 53% more weakly, though measurements average over sites. A weaker check of sites, mostly against images of nitride alloys, passed with 9 of 10: in eight cases in GaN, AlN and diamond (four from one experiment) r²SCAN puts the solute on the observed side of the core, as its size alone would, and in GaN it picks the dislocation that gathers more Al, but not the one that gathers more Mg. Binding energies in other hosts, and the charge levels, are unchecked. In 15 repeats, a cell with 1.8 times the atoms changed r²SCAN's binding by 0.025 eV (3%) on average, and by up to 0.08 eV (20%) for a charged dopant in GaAs. In 5, a longer line changed it by 0.016 eV (1%) on average. In 29 random cases, two searches from different seeds, one twice as wide and neither with exchanges of atoms, gave main values within 0.05 eV in 25. For a vacancy and an interstitial in SiC they differed by 0.6 and 0.7 eV (19 and 66%). In 6 cases the energy at some charge differed by over 0.1 eV, so the other charges and the levels are less sure. On 67 bindings in 14 semiconductors, r²SCAN in VASP differed by 0.024 eV (2%) on average, and at most by 0.18 eV (43%), for Cu in InP. That leaves out five in which VASP ended in another spin state, and those in which it gave no value. In 58 tests of r²SCAN, PBEsol and RPBE on small cells, these settings gave forces within 0.5% of those at 600 eV with the default cores.", "doubts": ["Some of these results are doubtful; see the notes after them."], "charge": {"at_the_core": 0, "in_the_perfect_crystal": 1}, "binding_energy_eV": {"r²SCAN": 1.91, "HSE06": 1.84, "dielectric-dependent r²SCAN hybrid": 1.85}, "agreement": "All find attraction. They span 0.07 eV, or 4% of their mean size.", "by_charge": {"+3": {"r²SCAN at the core": "not calculated", "r²SCAN in the perfect crystal": "4 Al at 2.72–3.09 Å, 1.0 μB, and metastable, as freeing carriers to a band gains 0.09 eV"}, "+2": {"r²SCAN at the core": "changes the other dislocation's bonds, probably by passing carriers to it", "r²SCAN in the perfect crystal": "4 Al at 2.71–3.12 Å, 2.0 μB"}, "+1": {"r²SCAN at the core": "changes the other dislocation's bonds, probably by passing carriers to it", "r²SCAN in the perfect crystal": "4 Al at 2.70 Å, 3.0 μB"}, "0": {"r²SCAN at the core": "2 P + 3 Al at 2.58–2.93 Å, 0.0 μB", "r²SCAN in the perfect crystal": "4 Al at 2.56–2.67 Å, 2.0 μB", "binding_eV": {"r²SCAN": 2.01, "HSE06": 2.01}}, "−1": {"r²SCAN at the core": "2 P + 4 Al at 2.59–3.17 Å, 1.0 μB", "r²SCAN in the perfect crystal": "4 Al at 2.52–2.63 Å, 1.0 μB", "binding_eV": {"r²SCAN": 2.56, "HSE06": 2.38}}, "−2": {"r²SCAN at the core": "2 P + 4 Al at 2.60–3.20 Å, 0.0 μB, but not stable while the clean core is neutral, so the core itself may hold these carriers", "r²SCAN in the perfect crystal": "4 Al at 2.49–2.50 Å, 0.0 μB, and metastable, as freeing carriers to a band gains 0.07 eV"}, "−3": {"r²SCAN at the core": "3 Al + 2 P at 2.58–2.91 Å, 1.0 μB, but not stable while the clean core is neutral, so the core itself may hold these carriers", "r²SCAN in the perfect crystal": "not calculated"}}, "charge_levels": {"about": "Transitions between the charges that count, in eV above the perfect crystal's valence edge, so with no shallow, hydrogen-like ones. HSE06 has only the charges that r²SCAN makes stable, or nearly so, in or near its gap, at the core or in the crystal. The core's are given only within the window in which the clean core stays neutral, as judged by the clean array's bands and by opening a bond to trap two carriers.", "r²SCAN": {"crystal's_gap": 1.92, "in_the_perfect_crystal": {"+2/+1": 0.25, "+1/0": 1.07, "0/−1": 1.51}, "window": [1.04, 1.38], "at_the_core": "none found", "binding_eV_with_the_Fermi_level_at_the_window's_ends": [2.06, 2.43]}, "HSE06": {"crystal's_gap": 2.28, "in_the_perfect_crystal": {"+3/+2": 0.17, "+2/+1": 0.54, "+1/0": 1.32, "0/−1": 1.75, "−1/−2": 2.24}, "window": [1.08, 1.72], "at_the_core": {"0/−1": 1.39}, "binding_eV_with_the_Fermi_level_at_the_window's_ends": [1.78, 2.37]}}, "by_place": {"about": "r²SCAN's binding at each unlike place that it relaxed, with the charge 0 there and in the perfect crystal.", "columns": ["x from the core's middle (Å)", "y", "the clean site's volume (% over the crystal's)", "nearest atoms", "binding (eV)"], "rows": [[-0.4, -0.8, 1.4, "2 P + 3 Al at 2.58–2.93 Å, with 0 μB, for 2 in the crystal", 2.01], [-0.1, -0.8, 0.6, "2 P + 3 Al at 2.58–2.98 Å, with 0 μB, for 2 in the crystal", 1.96], [-0.7, -0.5, 1.4, "2 P + 4 Al at 2.59–3.13 Å, with 0 μB, for 2 in the crystal", 1.95], [-0.1, -0.4, 0.6, "3 Al + 1 P at 2.59–2.79 Å, with 0 μB, for 2 in the crystal", 1.9], [-1.8, 2.5, 6.1, "4 Al at 2.58–2.73 Å, with 0 μB, for 2 in the crystal", 1.11], [9.4, 9.0, 0.0, "4 Al at 2.56–2.66 Å", 0.03, "between the dislocations"], [1.2, -3.8, -5.3, "4 Al at 2.52–2.66 Å, with 0 μB, for 2 in the crystal", -0.08]]}, "structures_in_r²SCAN": {"about": "Of the main states. Atoms are given in Å from the guest, with z along the line, and at the core y normal to {111}. The crystal's nearest neighbours are 2.37 Å apart. A Löwdin charge depends on its basis, and suits only a comparison of the two places.", "clean_core": {"period_ang": 7.75, "in_7.75_ang_of_line": {"rings_of_3_4_5_or_7_atoms": {"5": 3}, "atoms_without_their_four_usual_neighbours": {"P bonded to 3 Al and 1 P": 2}}, "shortest_and_longest_bonds_ang": {"Al–P": [2.32, 2.46], "P–P": [2.28, 2.28]}, "least_and_greatest_bond_angle_deg": [90, 125]}, "at_the_core": {"ang_from_the_core's_middle": 0.9, "side": "the extra half-plane's (compressed)", "clean_site's_Voronoi_volume_percent_over_the_crystal's": 1.4, "clean_site's_neighbours": {"Al": 3, "P": 1}, "electron's_potential_energy_at_the_clean_site_over_the_far_atoms'_eV": -0.97, "nearest_atoms": "2 P + 3 Al at 2.58–2.93 Å", "ang_off_its_site": 0.35, "host_atoms_that_moved_over_0.3_bonds": 0, "Lowdin_charge_e": -0.06, "moment_added_to_the_cell_muB": 0.0, "atoms": ["In 0.00 0.00 0.00", "P 0.20 0.08 -2.57", "Al 0.09 -2.40 0.96", "Al 2.27 1.28 0.66", "Al -1.92 1.28 1.52", "P -2.88 0.26 -0.48", "Al -1.87 1.11 -2.50", "P 1.32 -3.12 -0.95", "P 3.36 0.28 -1.21", "Al 0.17 -2.24 -2.80", "Al -3.11 -2.15 -0.63", "P -2.13 -3.06 1.27", "Al 2.22 1.08 -3.17", "P 1.99 3.56 0.26", "P 3.17 0.29 2.66", "Al 3.45 -2.12 -1.08"]}, "in_the_perfect_crystal": {"nearest_atoms": "4 Al at 2.70 Å", "ang_off_its_site": 0.01, "host_atoms_that_moved_over_0.3_bonds": 0, "Lowdin_charge_e": -0.04, "moment_added_to_the_cell_muB": 3.0, "guest's_Hirshfeld_moment_muB": 0.97, "charge_correction_eV": 0.08, "atoms": ["In 0.00 0.00 0.00", "Al -1.28 0.90 -2.19", "Al -1.28 0.90 2.20", "Al 0.00 -2.70 0.00", "Al 2.54 0.90 0.00", "P 0.01 -0.01 -3.92", "P 0.01 -0.01 3.93", "P 1.14 -3.20 -1.98", "P 3.40 -0.01 -1.98", "P 1.14 -3.20 1.98", "P 3.40 -0.01 1.98", "P -2.29 -3.20 0.00", "P 2.26 3.23 0.00", "P -3.42 -0.01 -1.95", "P -1.13 3.23 -1.95", "P -3.42 -0.01 1.96", "P -1.13 3.23 1.96"]}}, "notes_on_the_results": {"doubts": ["In r²SCAN the clean cell would itself take up charge at that Fermi level, so the neutral line isn't the true reference there."]}, "run_times": ["r²SCAN relaxation of the host alone in the dipole's cell, with a search for lower electronic states, in our DFT code (576 atoms): 26 s on one H100.", "a search of a defect's sites and shapes, with the learned potential PET-MAD, 2 runs (576 atoms): 207 to 394 s each on 16 vCPUs (AMD EPYC 9755, Intel Xeon 6975P-C).", "r²SCAN relaxation of the defect in the dipole's cell, with a search for lower electronic states, in our DFT code, 27 runs (576 atoms): 26 to 240 s each on one H100.", "relaxations with a learned potential, and not DFT, 12 runs (576 atoms): 3 to 10 s each on one shared H100.", "r²SCAN relaxation of the host after the guest has left, in the dipole's cell, with a search for lower electronic states, in our DFT code, 7 runs (576 atoms): 26 to 42 s each on one H100.", "HSE06 single point of the defect in the dipole's cell, with a search for lower electronic states, in our DFT code, 4 runs (576 atoms): 48 to 51 s each on one H100.", "HSE06 single point of the host alone in the dipole's cell, with a search for lower electronic states, in our DFT code (576 atoms): 45 s on one H100.", "r²SCAN relaxation of carriers that the clean core traps, in the dipole's cell, with a search for lower electronic states, in our DFT code, 2 runs (576 atoms): 28 to 35 s each on one H100.", "HSE06 single point of carriers that the clean core traps, in the dipole's cell, with a search for lower electronic states, in our DFT code (576 atoms): 48 s on one H100.", "dielectric-dependent r²SCAN hybrid single point of the defect in the dipole's cell, with a search for lower electronic states, in our DFT code (576 atoms): 290 s on one H100.", "dielectric-dependent r²SCAN hybrid single point of the host alone in the dipole's cell, with a search for lower electronic states, in our DFT code (576 atoms): 65 s on one H100.", "r²SCAN relaxation of the host alone in the perfect supercell, with a search for lower electronic states, in our DFT code (576 atoms): 24 s on one H100.", "r²SCAN relaxation of the defect in the perfect supercell, with a search for lower electronic states, in our DFT code, 14 runs (576 atoms): 28 to 274 s each on one H100.", "HSE06 single point of the defect in the perfect supercell, with a search for lower electronic states, in our DFT code, 6 runs (576 atoms): 47 to 78 s each on one H100.", "HSE06 single point of the host alone in the perfect supercell, with a search for lower electronic states, in our DFT code (576 atoms): 44 s on one H100.", "dielectric-dependent r²SCAN hybrid single point of the defect in the perfect supercell, with a search for lower electronic states, in our DFT code (576 atoms): 69 s on one H100.", "dielectric-dependent r²SCAN hybrid single point of the host alone in the perfect supercell, with a search for lower electronic states, in our DFT code (576 atoms): 68 s on one H100."]}